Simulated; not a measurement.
{"formula": "Ba(PF6)F", "space_group": "P-1", "property": "point defect", "of": {"defect": "Na on Ba's site"}, "method": {"name": "HSE06 supercell at one k-point, with the atoms held where r²SCAN left them after a search in PBEsol, and corrected for its size", "program": "VASP 6.6.1, with our DFT code for the band gap and the permittivities, and pydefect 0.10.1 for the correction", "known_error": "Only two deep acceptors' levels were checked, which were 0.06 and 0.13 eV deeper than measured; it binds localised holes less deeply than our study in r²SCAN, by up to 2 eV in the widest gaps."}, "notes": ["Charges from +1 to −1 were calculated, in a supercell of 90 atoms whose images lie 10.7 Å apart. There, at one mean-value k-point, away from Γ, VASP relaxed eleven defect structures with PBEsol, and then, with r²SCAN, the best at each charge that the defect held. A relaxation stops, often at its first step in the second functional, once it is predicted to gain under 4 meV more in the first or 8 meV in the second, and that gain is counted. One that runs out of steps may have up to 50 meV left. The size correction (after Kumagai and Oba) uses a static permittivity of 6.5 to 7.9 by axis.", "Only the nearest neighbours are listed, so longer bonds may be left out.", "The remaining notes are on the crystal's structure and ground state.", "The gap of a halide in r²SCAN is typically 25 to 35% too narrow, by our tests."], "caution": "Some of these results are doubtful; see the notes after them.", "structure": {"cell": {"a": 4.705, "b": 7.306, "c": 7.516, "alpha": 106.23, "beta": 102.12, "gamma": 90.3}, "sites": [["Ba", "2i", 0.1691, 0.3317, 0.2772], ["P", "2i", 0.3576, 0.1907, 0.7951], ["F", "2i", 0.1096, 0.0691, 0.8459], ["F", "2i", 0.1492, 0.1808, 0.5941], ["F", "2i", 0.2149, 0.386, 0.8942], ["F", "2i", 0.2837, 0.5905, 0.5946], ["F", "2i", 0.3951, 0.6865, 0.2478], ["F", "2i", 0.4367, 0.7954, 0.9973], ["F", "2i", 0.5048, 0.0045, 0.2964]], "relaxed_in": "r²SCAN", "starting_structure": "a guess, made by putting other elements into another crystal's structure, and relaxing or resizing it with learned potentials"}, "values": {"host_band_gap_eV": 8.68, "stable_charges": [0, -1], "further_charges_may_be_stable": true, "transition_levels": [{"charges": "0/-1", "above_valence_band_eV": 1.46, "below_conduction_band_eV": 7.22}]}, "ground_state": {"method": "r²SCAN", "program": "our DFT code", "energy_above_hull_meV_per_atom": 0, "magnetic_order": "none"}, "notes_on_the_results": {"notes": ["VASP then ran HSE06 on two of the defect's structures and on the perfect cell, with the atoms held. Those are the states that were stable in r²SCAN or might become so, and the hybrid hasn't tested any other charge. The valence-band top is the perfect cell's highest level, moved by r²SCAN's step from its k-point to the true top, and the gap of 8.7 eV is HSE06's by our DFT code.", "As the Fermi level rises through the gap, the defect's charge goes from 0 to −1. (0/−1) lies 1.46 eV above the valence-band top and 7.22 eV below the conduction-band bottom. No positive state was found to be stable in the gap (but no starting structure put a second hole into the first one's distortion).", "Counting from the valence-band top, the study from r²SCAN's energies, in the same gap, has (0/−1) at 2.90 eV. That study's energy at a charge of 0 isn't plain r²SCAN's, whose self-interaction tends to spread a carrier. The trapped hole's energy is taken from its orbital, as calculated in the same structure without that carrier.", "At a charge of −1, it has 6 F at 2.18 to 3.03 Å, where Ba had 9 F at 2.52 to 3.06 Å (of which 3 F are now 3.40 to 3.59 Å away), and lies 0.6 Å off the site. At a charge of 0, with one unpaired electron and 99% of the atoms' spin on two F, it has 7 F at 2.16 to 3.06 Å, where Ba had 9 F at 2.52 to 3.06 Å (of which 2 F are now 3.11 to 3.59 Å away), and lies 0.7 Å off the site, and one F atom has moved 0.8 Å towards the defect's site.", "With self-interaction taken out, the study in r²SCAN traps a hole 2.90 eV from the valence-band top, at a charge of 0. Methods can differ by half an eV or more on such a carrier, even on one structure.", "HSE06 often makes so wide a gap too narrow, by a few tenths of an eV or, in the widest, by over 2 eV, so levels may lie further from one edge or both than is given, and one just inside the true gap may be missed."]}, "run_times": {"this_property": ["Our DFT code, r²SCAN single point (18 atoms, 45 k-points): 16 s on 4 vCPUs (Intel Xeon).", "Our DFT code, HSE06 single point (18 atoms, 24 k-points): 69 s on 16 vCPUs (Intel Xeon).", "Our DFT code, r²SCAN single point with band energies (18 atoms, 96 k-points, bands at 4 k-points): 17 s on 16 vCPUs (Intel Xeon).", "Our DFT code, r²SCAN DFPT Γ-point phonons, permittivity and Born charges with their ground state (18 atoms, 45 k-points, further k-points of its own for the field's response): 32 s on 16 vCPUs (AMD EPYC).", "pydefect, finite-size charge corrections, 22 runs: 2 to 4 s each on 4 vCPUs, summing to 64 s.", "Its runs, timed or not, include those on the perfect crystal, and the semilocal search for the defect's structures."]}}